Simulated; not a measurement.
{"formula": "Ca2BiO4", "space_group": "Pbam", "property": "band gap", "method": {"name": "HSE06, without phonons or spin–orbit coupling, but for the values that name the coupling", "program": "dft", "known_error": "In our tests HSE06 closed several narrow gaps, of up to 0.3 eV, and an optical one of 0.75 eV. A zero can also be false where the real crystal has a lower symmetry."}, "notes": ["The calculation keeps the crystal's symmetry, so it could miss a gap that needs orbitals or charges to order, or atoms to pair."], "caution": "The crystal's structure or ground state is in some doubt; see the notes after the results.", "values": {"band_gap_eV": 0.0, "band_gap_with_spin_orbit_eV": 0.0}, "structure": {"cell": {"a": 5.842, "b": 9.94, "c": 3.448}, "sites": [["Ca", "4g", 0.0688, 0.3187, 0], ["Bi", "2b", 0, 0, 0.5], ["O", "4g", 0.2413, 0.0442, 0], ["O", "4h", 0.1461, 0.7949, 0.5]], "relaxed_in": "r²SCAN", "starting_structure": "a calculated one from the Alexandria database"}, "ground_state": {"method": "r²SCAN", "program": "dft", "energy_above_hull_meV_per_atom": 42, "band_gap_eV": 0.0, "band_gap_with_spin_orbit_eV": 0.0, "magnetic_order": "none"}, "notes_on_the_results": {"notes": ["When HSE06 is made self-consistent with spin–orbit coupling, there is still no gap.", "The remaining notes are on the crystal's structure and ground state.", "By the formula's charges, its Bi has a partly filled s shell, so in the real crystal those ions may split into two valences and open a gap. In our tests BaBiO₃, SrBiO₃ and BiO₂ were metals with one Bi site, but had gaps in lower forms with two."]}, "run_times": {"this_property": ["HSE06 single point with band energies (14 atoms, 72 k-points, bands at 7 k-points): 3.2 min on 16 vCPUs (AMD EPYC).", "r²SCAN+SOC single point with band energies (14 atoms, 144 k-points, with a search for the band edges over many further k-points): 27 s on 16 vCPUs (AMD EPYC).", "HSE06+SOC single point with band energies (14 atoms, 72 k-points, bands at 1 k-point): 4.8 min on 32 vCPUs (AMD EPYC).", "Together these used 3.5 vCPU-hours."]}}